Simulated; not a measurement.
{"formula": "Ba2YFeO5", "space_group": "P2_1/c", "property": "orbital make-up of the electronic states", "method": {"name": "r²SCAN+U (U = 2.5 eV on Fe), with Löwdin's projections of the states", "program": "our DFT code", "known_error": "In our tests on eleven compounds of Cr to Ni, VASP's U, which acts on other orbitals than our DFT code's, gave the d states 1 to 9 points more of the valence edge, in one made the lowest empty state another band's, and moved the d states' centre up by up to 0.4 eV and the anion's p down by up to 0.6 in the five where those were compared, while another choice of orbitals often changes a share by 10 to 60% of itself."}, "notes": ["Our DFT code projects the states on free atoms' orbitals, made orthogonal by Löwdin's method, and our own script averages over energy, so counts and shares are approximate.", "A shell's centre is the mean energy of the middle 80% of its filled states, over all its element's atoms, and its marks are the means around their 10% and 90% points. Its count includes its share of the bonds, so a formally empty shell has one too.", "What a shell has below the lowest energy that is counted, as in the 2s bands of N, O and F, is left out, so its count can be short.", "Energies are from the valence-band top, and states are counted down to −12 eV, or −17 for Ba 5p. A shell may have gaps between its marks, so its centre is a mean and needn't be a level. Weight in a distant band can pull a mark far out, and the centre too.", "The U lowers the filled states of the shell that it acts on and raises the empty ones, so these figures depend on its size.", "The shares of the highest filled and the lowest empty state are means over any states that are degenerate with them. Those within 0.3 eV can differ, since a flatter band nearby can outweigh that state.", "The rest of the states lies in shells that aren't named, such as most elements' outer s, or in no orbital, as between the atoms. Most metals' empty p shells aren't projected on, so their neighbours' counts and shares take in part of that weight.", "The empty d shell of Ba is projected on for the shares, and not for the counts.", "The d shells of Ba and Y are wide enough to take in part of the neighbours' states, so their weight in the filled states can be too high.", "These states are calculated without spin–orbit coupling, which would split Ba 5p.", "The remaining notes are on the crystal's structure and ground state.", "In our tests on oxides, the gap in r²SCAN with a U missed measured ones by 0.5 eV on average, and was about as often too wide as too narrow.", "r²SCAN+U can choose the wrong magnetic order, or give one to a crystal that really has none."], "values": {"filled_shells": {"Ba 5p": {"electrons_per_atom": 5.9, "centre_eV": -11.1, "lower_mark_eV": -11.4, "upper_mark_eV": -10.4}, "Y 4d": {"electrons_per_atom": 1.3, "centre_eV": -2.28, "lower_mark_eV": -5.8, "upper_mark_eV": -1.1}, "Fe 3d": {"electrons_per_atom": 5.8, "centre_eV": -4.84, "lower_mark_eV": -5.8, "upper_mark_eV": -1.0}, "O 2p": {"electrons_per_atom": 5.2, "centre_eV": -1.78, "lower_mark_eV": -3.6, "upper_mark_eV": -0.6}}, "shares_within_0.3_eV_of_the_valence_band_top_percent": {"O 2p": 78, "Fe 3d": 15, "Ba 5d": 2, "Y 4d": 1, "the rest": 4}, "shares_within_0.3_eV_of_the_conduction_band_bottom_percent": {"Fe 3d": 75, "O 2p": 13, "Ba 5d": 6, "Y 4d": 3, "the rest": 4}, "shares_of_the_highest_filled_state_percent": {"O 2p": 79, "Fe 3d": 15, "Ba 5d": 2, "Y 4d": 1, "the rest": 4}, "shares_of_the_lowest_empty_state_percent": {"Fe 3d": 78, "O 2p": 9, "Ba 5d": 7, "Y 4d": 3, "the rest": 3}}, "structure": {"cell": {"a": 7.837, "b": 6.085, "c": 14.631, "beta": 120.41}, "sites": [["Ba", "4e", 0.1127, 0.241, 0.1184], ["Ba", "4e", 0.366, 0.738, 0.3479], ["Y", "4e", 0.138, 0.2516, 0.87], ["Fe", "4e", 0.3411, 0.7353, 0.0837], ["O", "4e", 0.0289, 0.5507, 0.7751], ["O", "4e", 0.1588, 0.735, 0.6314], ["O", "4e", 0.2555, 0.5492, 0.4761], ["O", "4e", 0.2899, 0.046, 0.5212], ["O", "4e", 0.3858, 0.2343, 0.8226]], "relaxed_in": "r²SCAN+U (U = 2.5 eV on Fe)", "starting_structure": "a calculated one from the Materials Project"}, "ground_state": {"method": "r²SCAN+U", "program": "our DFT code", "energy_above_hull_meV_per_atom": 0, "magnetic_order": "antiferromagnetic"}, "notes_on_the_results": {"notes": ["The highest energy at which Ba 5p holds most of the states is −10.74 eV, and the next band begins 4.90 eV above that."]}, "run_times": {"this_property": ["Our DFT code, r²SCAN+U single point with density of states, 2 runs (72 atoms, 3×3×3 k-mesh, 180-point k-mesh for the density of states, spin-polarised): 27 to 28 min each on 16 vCPUs (AMD EPYC).", "Of these, the runs added for the analysis of the shells (methods run: r²SCAN+U) used 7.2 vCPU-hours.", "Of these, the runs added for the analysis of the band edges (methods run: r²SCAN+U) used 7.5 vCPU-hours.", "A calculation may also rest on runs that weren't added for it."]}}